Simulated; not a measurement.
{"material": "amorphous Co₄₅B₂₂Fe₁₈Sc₁₅", "nominal_atomic_percent": {"B": 22.0, "Co": 45.0, "Fe": 18.0, "Sc": 15.0}, "how_its_cells_were_made": "The learned potential PET-OMat-S 1.0 cooled 4 melts of about 100 atoms (starting temperature 2600 to 3200 K) at 71 to 88 K/ps, with its pressure corrected to DFT's, to 45% of their starting temperature, and then to 300 K in a few ps. VASP, in r²SCAN at one k-point, with collinear spin from a ferromagnetic start, then relaxed each glass's atoms and volume at 0 K. So fast a quench leaves more disorder than a real glass has, and the composition may really crystallise or unmix.", "cell": "Number 3 of 4. One cell's values scatter about the glass's.", "atoms_in_the_cell": {"B": 22, "Co": 45, "Fe": 18, "Sc": 15}, "structure": {"method": "A learned potential's quench, relaxed in r²SCAN by VASP.", "cubic_cell_side_angstrom": 10.435, "positions_angstrom": {"B": [[3.12, 0.88, 6.23], [3.82, 7.0, 0.22], [5.33, 2.17, 5.06], [8.25, 9.44, 6.33], [5.3, 6.73, 3.74], [5.17, 3.21, 6.51], [9.28, 9.01, 1.36], [7.81, 3.3, 8.36], [4.12, 3.61, 9.26], [6.08, 0.98, 3.75], [5.25, 5.01, 8.99], [1.57, 8.24, 7.6], [6.89, 3.48, 1.9], [9.03, 4.42, 5.29], [6.93, 4.69, 9.42], [2.4, 4.07, 4.11], [2.3, 3.94, 7.02], [0.5, 5.86, 9.4], [4.06, 5.41, 1.37], [9.4, 8.79, 10.06], [7.78, 1.34, 4.52], [9.88, 5.98, 2.47]], "Co": [[6.56, 8.13, 6.49], [0.93, 7.29, 5.86], [6.86, 3.06, 3.91], [3.26, 5.28, 9.88], [7.06, 6.33, 4.62], [10.32, 9.3, 6.53], [10.01, 0.49, 0.25], [9.5, 6.21, 4.58], [2.83, 5.48, 5.61], [9.74, 6.9, 0.52], [4.18, 0.52, 4.5], [2.13, 9.59, 6.1], [8.76, 0.96, 6.7], [8.32, 8.41, 4.58], [5.66, 6.22, 0.09], [5.37, 3.84, 0.43], [8.73, 7.42, 6.67], [7.07, 2.57, 6.25], [7.73, 5.04, 0.86], [1.39, 1.58, 9.56], [4.99, 1.2, 6.95], [7.11, 1.15, 8.27], [2.1, 7.56, 9.44], [0.05, 10.3, 2.5], [3.6, 5.64, 3.33], [3.27, 8.88, 0.59], [9.28, 3.37, 7.06], [4.67, 6.89, 5.62], [5.84, 3.16, 8.4], [10.22, 7.53, 8.56], [4.69, 7.47, 2.0], [6.41, 1.54, 1.81], [2.83, 2.98, 0.16], [8.95, 4.9, 9.07], [9.38, 2.01, 9.07], [2.32, 4.09, 2.07], [0.86, 8.9, 0.67], [4.14, 4.63, 7.39], [8.6, 9.57, 8.31], [5.94, 9.61, 8.24], [9.32, 2.54, 4.87], [0.96, 2.18, 1.47], [5.36, 8.63, 10.3], [6.67, 0.05, 5.6], [3.34, 2.86, 5.6]], "Fe": [[3.18, 2.35, 8.05], [5.85, 8.73, 4.14], [7.46, 2.69, 10.36], [9.97, 5.57, 7.05], [5.87, 5.19, 2.48], [9.54, 0.04, 4.61], [1.83, 5.97, 7.69], [0.91, 3.82, 8.56], [0.23, 4.06, 3.28], [0.5, 9.81, 8.79], [7.76, 10.02, 2.96], [10.22, 8.04, 3.02], [4.45, 9.31, 6.19], [5.21, 4.61, 4.87], [8.31, 4.7, 3.17], [0.83, 4.06, 5.61], [1.31, 6.05, 3.89], [5.17, 9.9, 2.14]], "Sc": [[7.44, 7.4, 2.09], [8.95, 2.01, 2.35], [4.37, 2.79, 2.81], [7.45, 10.24, 0.16], [2.53, 0.44, 1.58], [0.82, 1.52, 6.98], [1.72, 6.56, 1.39], [6.93, 5.2, 6.93], [1.5, 1.6, 4.12], [2.9, 8.39, 3.85], [4.93, 1.29, 10.06], [10.24, 4.19, 0.64], [3.1, 10.01, 8.53], [7.59, 7.26, 9.21], [4.35, 7.21, 8.19]]}}, "density": {"method": "The volume that VASP's r²SCAN gave after the learned potential's quench.", "known_error": "Against 31 measured amorphous metals it was 3% high on average, and its root-mean-square error in a change was 9%.", "g_per_cm3": 6.68}}